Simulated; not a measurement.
{"formula": "C7H10N2", "space_group": "P2_1/c", "property": "effective masses", "method": {"name": "r²SCAN+rVV10 without spin–orbit coupling or phonons, as the bare bands' conductivity masses, averaged over each edge's carriers at 300 K", "program": "The DFT code and BoltzTraP2 26.3.1"}, "notes": ["A carrier's mass is the harmonic mean over directions.", "The distance to the next band is the least at one k-point, among the states within 0.1 eV of the edge.", "A density-of-states mass gives the effective density of states at 300 K, and can lie under the conductivity mass where a band isn't parabolic.", "Values are capped at 50 mₑ. A heavier mass is only rough, and the interpolation's noise can make it far too light.", "Coordinates of k are in the reciprocal axes of the conventional cell.", "The remaining notes are on the crystal's structure and ground state.", "In a crystal of molecules, the gap in r²SCAN+rVV10 was typically 35 to 45% narrower than by G₀W₀ in our tests."], "structure": {"cell": {"a": 11.506, "b": 7.467, "c": 7.603, "beta": 89.79}, "sites": [["C", "4e", 0.0984, 0.1721, 0.3302], ["C", "4e", 0.1572, 0.5563, 0.6036], ["C", "4e", 0.1883, 0.0594, 0.2398], ["C", "4e", 0.2391, 0.6629, 0.5196], ["C", "4e", 0.3046, 0.0664, 0.2939], ["C", "4e", 0.3546, 0.6537, 0.5717], ["C", "4e", 0.3886, 0.5401, 0.7077], ["H", "4e", 0.0128, 0.1514, 0.2725], ["H", "4e", 0.0668, 0.5631, 0.5649], ["H", "4e", 0.0918, 0.1404, 0.4708], ["H", "4e", 0.1188, 0.1848, 0.8219], ["H", "4e", 0.2141, 0.7507, 0.4128], ["H", "4e", 0.2768, 0.2417, 0.4961], ["H", "4e", 0.42, 0.7313, 0.5022], ["H", "4e", 0.4022, 0.1302, 0.5095], ["H", "4e", 0.4397, 0.0987, 0.8167], ["H", "4e", 0.4671, 0.5905, 0.208], ["N", "4e", 0.3414, 0.1824, 0.4266], ["N", "4e", 0.504, 0.5351, 0.7665]], "relaxed_in": "r²SCAN+rVV10", "starting_structure": "a measured one from the Crystallography Open Database"}, "values": {"electron_mass_mₑ": 3.9, "electron_masses_by_direction_mₑ": {"along b": 2.3, "at 28° from [101]": 5.2, "at 5° from [10−1]": 6.8}, "electron_density_of_states_mass_mₑ": 5.7, "effective_density_of_conduction_states_at_300_K_per_cm3": 3.4e+20, "conduction_bottom_at": "zone-boundary point k = (0.5, 0.5, 0)", "distance_to_the_next_conduction_band_eV": 0.0, "hole_mass_mₑ": 14, "hole_masses_by_direction_mₑ": {"along b": 7.6, "along c": 12, "along a": "over 50"}, "hole_density_of_states_mass_mₑ": 11, "effective_density_of_valence_states_at_300_K_per_cm3": 9.5e+20, "valence_top_at": "Γ", "distance_to_the_next_valence_band_eV": 0.0}, "ground_state": {"method": "r²SCAN+rVV10", "program": "dft", "energy_above_hull_meV_per_atom": 105, "magnetic_order": "none"}, "notes_on_the_results": {"notes": ["Two bands meet at the conduction bottom, to within 5 meV.", "Holes, whose edge lies at Γ: 7.57 mₑ along b, 11.9 along c and 310 along a, with a harmonic mean of 13.7. Their density-of-states mass, with all bands and valleys, is 11.3 mₑ. At the edge's own wavevector, the next band lies 0.23 eV lower. Among the states within 0.1 eV of the edge, that vertical distance falls to zero.", "The remaining notes are on the crystal's structure and ground state.", "Its volume ends 8% smaller than in the measured structure from which it began. The calculation leaves out thermal and zero-point expansion."], "on_the_method": {"known_error": "We have no test on crystals of molecules or on bands as narrow as its electrons' and holes', whose masses depend strongly on the functional, and whose real carriers often hop as small polarons."}}, "run_times": {"this_property": ["r²SCAN+rVV10 single point with band energies, 5 runs (76 atoms, 18 k-points): from 17 s (bands at 30 k-points) to 73 s (bands at 320 k-points) on 16 vCPUs, summing to 3.4 min.", "BoltzTraP2, band interpolation and Boltzmann transport (76 atoms, 10 bands, 349 irreducible k-points): 4 s on 4 vCPUs (AMD EPYC).", "Together these used 55 vCPU-minutes."]}}